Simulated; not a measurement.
{"formula": "NiFe(PO4)2", "space_group": "P2_1/m", "property": "band gap", "method": {"name": "HSE06, without phonons or spin–orbit coupling", "program": "dft", "known_error": "In our tests on 44 magnetic insulators of 3d metals, HSE06 missed the measured gap, mostly an edge of absorption, by 0.7 eV on average, and was usually too wide."}, "notes": ["Whether the gap is direct is judged in the zone of the magnetic cell, which is twice as large as the crystal's primitive cell and folds its bands.", "HSE06 can hold up moments and open a false gap in a compound that is really a metal, as many with one d electron or a mixed valence are.", "The remaining notes are on the crystal's structure and ground state.", "r²SCAN+U can choose the wrong magnetic order, or give one to a crystal that really has none."], "structure": {"cell": {"a": 4.739, "b": 5.736, "c": 9.685, "beta": 90.72}, "sites": [["Ni", "2e", 0.0701, 0.25, 0.221], ["Fe", "2e", 0.439, 0.25, 0.7272], ["P", "2e", 0.6129, 0.25, 0.4026], ["P", "2e", 0.8927, 0.25, 0.9129], ["O", "2e", 0.2061, 0.25, 0.8895], ["O", "2e", 0.2911, 0.25, 0.3815], ["O", "2e", 0.66, 0.25, 0.5577], ["O", "2e", 0.8269, 0.25, 0.0665], ["O", "4f", 0.2399, 0.5406, 0.6688], ["O", "4f", 0.2619, 0.5432, 0.1624]], "relaxed_in": "r²SCAN+U (U = 2.4 eV on Ni and 2.5 eV on Fe)", "starting_structure": "a calculated one from the Alexandria database"}, "values": {"band_gap_eV": 1.42, "gap_type": "indirect", "least_direct_gap_eV": 1.47, "sizes_of_the_largest_moments_within_atomic_spheres_μB": {"Fe": 4.03, "Ni": 1.09}}, "ground_state": {"method": "r²SCAN+U", "program": "dft", "energy_above_hull_meV_per_atom": 81, "band_gap_eV": 0.3, "magnetic_order": "antiferromagnetic"}, "run_times": {"this_property": ["HSE06 single point with band energies (48 atoms, 18 k-points, bands at 7 k-points, spin-polarised): 94 s on 32 vCPUs (AMD EPYC)."]}}